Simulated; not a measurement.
{"formula": "Cs3Tb2DyS6", "space_group": "C2/m", "property": "point defect", "of": {"defect": "Dy on Tb's site"}, "method": {"name": "r²SCAN+rVV10 supercell at one k-point, searched from several starting structures in PBEsol, corrected for its size, and set against HSE06's band edges, with the 4f electrons of Dy held in the core, as many as Dy³⁺ has", "program": "VASP 6.6.1, with our DFT code for the band edges and the permittivity, and pydefect 0.10.1 for the correction", "known_error": "This sort of defect wasn't checked systematically, but donors' levels deeper than 0.1 eV were 0.4 eV from measured ones on average, and anion vacancies' 0.6 eV; any level at which the 4f shell of Dy gains or loses an electron is missing, and so is any charge that needs one, and localised holes were up to 0.8 eV too deep; formation energies were 0.5 eV off for Schottky and Frenkel pairs, nearly all in halides, and a like calculation of neutral oxygen vacancies was 0.8 eV off."}, "notes": ["Charges from +2 to −2 were calculated, in a supercell of 48 atoms whose images lie 11.7 Å apart. There, at one mean-value k-point, away from Γ, VASP relaxed 15 defect structures with PBEsol, and then, with r²SCAN+rVV10, the best at each charge that the defect held. A relaxation stops, often at its first step in the second functional, once it is predicted to gain under 4 meV more in the first or 8 meV in the second, and that gain is counted. One that runs out of steps may have up to 50 meV left. The size correction (after Kumagai and Oba) uses a static permittivity of 8.8 to 13.4 by axis.", "The remaining notes are on the crystal's structure and ground state.", "Tb and Dy are calculated as trivalent, with their 4f electrons held in the core, so those moments and levels are left out. Their PAW files are pslibrary's, regenerated with an added f projector that was set by agreement with VASP.", "The gap in r²SCAN+rVV10 is usually too narrow, but the 4f levels that are left out, above all Pr's and Tb's, can really lie inside a wide gap, and make the real one narrower still."], "caution": "Some of these results are doubtful; see the notes after them.", "structure": {"cell": {"a": 7.043, "b": 12.2, "c": 8.36, "beta": 106.31}, "sites": [["Cs", "2a", 0, 0, 0], ["Cs", "4g", 0, 0.3331, 0], ["Tb", "4h", 0, 0.1666, 0.5], ["Dy", "2d", 0, 0.5, 0.5], ["S", "4i", 0.2291, 0, 0.6835], ["S", "8j", 0.2271, 0.334, 0.6833]], "relaxed_in": "r²SCAN+rVV10", "starting_structure": "a calculated one from the Alexandria database"}, "values": {"host_band_gap_eV": 2.99, "stable_charges": [1, 0], "transition_levels": [{"charges": "+1/0", "above_valence_band_eV": 0.04, "below_conduction_band_eV": 2.95}], "formation_energy_with_fermi_level_at_valence_band_top_eV": {"+2": 0.25, "+1": -0.03, "0": 0.01}, "formation_energy_with_fermi_level_in_mid_gap_eV": 0.01, "growth_for_these_energies": {"favours_the_defect": "most", "chemical_potentials_from_elements_at_0_K_eV": {"Dy": -0.68, "Tb": -0.67}, "in_equilibrium_with": ["solid CsDyS₂ from the Materials Project", "solid CsTbS₂ from the Materials Project"]}, "unpaired_electrons_outside_4f_shells": {"+1": 1, "0": 0}}, "ground_state": {"method": "r²SCAN+rVV10", "program": "our DFT code", "energy_above_hull_meV_per_atom": 3, "magnetic_order_without_4f_moments": "none"}, "notes_on_the_results": {"notes": ["Aligned by the mean electrostatic potential, HSE06's valence-band top lies 0.37 eV below r²SCAN+rVV10's, and its conduction-band bottom 0.22 eV above r²SCAN+rVV10's, whose gap is 2.40 eV with the supercell's settings. The 4f electrons of Tb and Dy are held in the core, so any band edge, level or trapping that they would bring is left out. Unless it is said below, a deep level stays put while those edges move, so its depth changes by that edge's shift.", "At the level (+1/0) the hole is localised on a pair of S that were 3.75 Å apart, though it is at the point of spreading. Its energy is taken from the orbital that it empties, in the distorted cell with that orbital filled, since r²SCAN would spread it out, and moves with the valence-band top from r²SCAN to HSE06. In our tests holes that spread this far over their neighbours came out 0.2 to 0.3 eV too deep in a cell of the usual size.", "At a charge of 0, it has 6 S at 2.76 Å, where Tb had 6 S at 2.77 Å. At a charge of +1 the defect has the localised hole. It is shared by two S, which close from 3.75 to 3.51 Å and hold 28% of its orbital each.", "At a charge of +2 it or the atoms near it can rearrange, but the best such structure that was found misses being stable by 0.28 eV where it comes nearest: it has 6 S at 2.59 to 2.77 Å, where Tb had 6 S at 2.77 Å, and lies 0.5 Å off the site, and 2 S atoms have moved 0.8 Å off their sites, and two S have formed a bond of 2.15 Å.", "These energies put the crystal 3 meV per atom above its competing phases of other formulas, which is within the functional's error, so it is taken as level with them, which narrows the chemical potentials' range or fixes them.", "These further numbers aren't settled. The distortion that traps the hole costs 0.48 eV, so that its light would peak at 2.47 eV.", "With the Fermi level less than 0.03 eV above the valence-band top its energy is below zero, so it would form until it had pushed the Fermi level back.", "At a charge of +1 the hole is no deeper than so loose a carrier can come out too deep, so it may not be localised at all. The level (+1/0) lies so near the valence-band top that the charge +1 may not be stable. An electron that might trap itself beside it wasn't sought. Only the nearest neighbours are listed, so longer bonds may be left out. HSE06 often makes so wide a gap too narrow, by a few tenths of an eV or, in the widest, by over 2 eV, so levels may lie further from one edge or both than is given, and one just inside the true gap may be missed. The edges' error also passes into the formation energies of charged states, and of those with a shallow or localised carrier."]}, "run_times": {"this_property": ["Our DFT code, r²SCAN single point, 2 runs (12 atoms): 14 s (30 k-points) and 31 s (108 k-points) on 4 vCPUs (Intel Xeon).", "Our DFT code, r²SCAN single point with band energies, 2 runs (12 atoms, 30 k-points): 10 s (bands at 51 k-points) and 17 s (bands at 77 k-points) on 16 vCPUs (Intel Xeon).", "Our DFT code, r²SCAN single point with band energies, 2 runs (12 atoms): 23 s (4×4×4 k-mesh, bands at 4 k-points) and 28 s (30 k-points, bands at 36 k-points) on 4 vCPUs (Intel Xeon).", "Our DFT code, HSE06 single point with band energies (12 atoms, 30 k-points, bands at 3 k-points): 3.1 min on 16 vCPUs (Intel Xeon).", "Our DFT code, r²SCAN DFPT Γ-point phonons, permittivity and Born charges with their ground state (12 atoms, 48 k-points, 4×4×4 k-mesh for the field's response in a reduced basis, 288-point k-mesh for the sum of the electric susceptibility): 9.8 min on 16 vCPUs (Intel Xeon).", "pydefect, finite-size charge corrections, 17 runs: 1 to 2 s each on 4 vCPUs (AMD EPYC), summing to 21 s.", "Its runs, timed or not, include those on the perfect crystal, and any on an element, but not those behind its hull of competing phases."]}}